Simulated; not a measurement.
{"fragment": "SiH4", "formula": "SiH4", "covered_by": "Si*, 4 in the cell, or 3.7 a nm²", "face": "Ir(211)", "about": "Part of a network of reactions for the thermal atomic layer deposition of Ir on itself. The slab was cut from the crystal at rev-vdW-DF2's lattice (a = 3.859 Å), and is 8.5 Å thick, with its lowest 50% of atoms held. It has (111) terraces three atoms wide, between (100) steps. In rev-vdW-DF2's tests of this slab with Cl, CO and an adatom, a finer k-mesh than the energies' moved an energy of adsorption by up to 0.008 eV (0.4%), a wider cell (where the site was the same) by 0.009 eV (0.5%), and more held layers by 0.02 eV (1.2%), where the percentages are of those energies' mean size.", "method": "Plane-wave PAW DFT in our DFT code. rev-vdW-DF2 made the structures and vibrations, from starts that learned potentials proposed, and r²SCAN+rVV10, optB88-vdW and RPBE are single points on those structures. optB88-vdW is close kin to rev-vdW-DF2, so their agreement shows little. RPBE has no dispersion, so it binds large fragments too weakly, to the slab and to each other. A star marks what is adsorbed. Energies are electronic, with no zero-point energy unless they say so. PET-MAD ran with D3 dispersion. The slab is Ir72, with its lowest 36 atoms held, in a cell of 1.09 nm² by 27.5 Å, with a dipole correction. Its k-mesh is 2×2 shifted for structures and 3×3 shifted for energies, which are extrapolated from a Gaussian smearing of 0.2 eV. Each energy had a search for lower electronic states. rev-vdW-DF2's also tested for a magnet, and the other methods have spin only where it found one. In a bond or a structure the slab's atoms are marked (s) and the layer's (l), and z is from the slab's highest atom under the layer alone. Atoms count as bonded within 1.22 times the sum of their covalent radii plus 0.1 Å, and hollows of different stacking aren't told apart. The layer serves as the surface. Its atoms stay near their places in the lowest arrangement found in which all touch the slab, and none of the slab's moves by over about 1.8 Å. Each energy is taken against that layer alone. Whatever the equation names is added to the whole layer. Whether such a layer would form, or last at a process's temperature, isn't tested here.", "the_layer_alone_in_rev-vdW-DF2": {"copies_by_their_bonds": {"Si to 5 Ir": 4}, "contacts_of_bonding_length_between_copies": {"Si–Si": 2}}, "known_errors": ["Against 9 binding energies of H, O and small molecules on Ru, Rh and Ir, derived from measurements, the mean absolute error was 0.33 eV (29% of the mean size) in rev-vdW-DF2, 0.49 (43%) in r²SCAN+rVV10, 0.33 (29%) in optB88-vdW and 0.29 (25%) in RPBE. In rev-vdW-DF2, all of them were too strong. RPBE's error is mostly that of NH₃ and two alkanes, which it binds too weakly or not at all. In rev-vdW-DF2, 7 differences between them of over 0.2 eV (0.61 on average) were 25% off, and 100% had the right sign. So rev-vdW-DF2 missed our pass mark (0.2 eV and 25%, with differences under 50% off and 85% right in sign). Trends between faces are barely tested. No measured case had a halogen, a precursor or a large ligand, or was on Mo or a compound.", "That check is of clean faces. Among spectators only two values were checked, water's binding among O on Ru and CO's barrier to burning among O on Rh (with 0.44 of a layer, against the measured 0.5), and the mean absolute error was 0.18 eV (20% of the mean size) in rev-vdW-DF2, 0.33 (37%) in r²SCAN+rVV10, 0.18 (21%) in optB88-vdW and 0.27 (30%) in RPBE. These are too few for a pass.", "A lower arrangement may exist. A fragment that is no step's reactant has seldom had such a start.", "Of 161 random states and tops on covered faces, a search twice as long from another seed found one lower by over 0.1 eV for 29 (18%), by 1.12 eV at most, and only a higher one for 25. It found one for 1 of the 2 that had none.", "In 14 random cases with no spin in the narrower cells, VASP's r²SCAN+rVV10 gave the saddles' heights over their two ends within 0.008 eV of this program's on average (1.0% of their mean size), and 0.04 eV at worst."], "search": "The learned potential PET-MAD relaxed 32 starts, and then 16 changes to the lowest. The starts brought the free molecule down onto the layer, so a lower form may lie behind a barrier. Another learned potential relaxed the lowest again, with more starts. DFT relaxed 4 of the proposed structures.", "outcome": "No minimum was found in which it and the layer both stay whole. In rev-vdW-DF2 the lowest of the starts that broke gave SiH* + 3 H*.", "run_times": ["a search for a fragment's layers with the learned potential PET-MAD (98 atoms): 3,565 s on 16 vCPUs (AMD EPYC).", "anneals by molecular dynamics, and relaxations with a learned potential, and not DFT (76 atoms): 135 s on one shared H100.", "relaxations with a learned potential, and not DFT, 2 runs (76 to 81 atoms): 1 to 52 s each on one shared H100.", "rev-vdW-DF2 relaxation of a slab in our DFT code, 8 runs (76 to 81 atoms): 76 to 810 s each on 16 vCPUs (AMD EPYC, Intel Xeon).", "rev-vdW-DF2 single point on a slab in our DFT code, with a search for lower electronic states, 3 runs (76 atoms): 32 to 375 s each on 16 vCPUs (AMD EPYC).", "a search for a fragment's poses with the learned potential PET-MAD (81 atoms): 300 s on 16 vCPUs (AMD EPYC).", "r²SCAN+rVV10 single point on a slab in our DFT code, with a search for lower electronic states (76 atoms): 436 s on 16 vCPUs (Intel Xeon).", "optB88-vdW single point on a slab in our DFT code, with a search for lower electronic states (76 atoms): 171 s on 16 vCPUs (Intel Xeon).", "RPBE single point on a slab in our DFT code, with a search for lower electronic states (76 atoms): 85 s on 16 vCPUs (Intel Xeon)."]}